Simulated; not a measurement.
{"formula": "TiMn5Rh6", "space_group": "Cmmm", "property": "relaxed structure and formation energy", "method": {"name": "r²SCAN", "program": "dft", "known_error": "On magnetic metals in our tests, it missed measured formation enthalpies by 0.08 eV per atom and volumes by 2% on average. Its competing phases and elements may have used any of our builds. Put on one zero, their energies agreed within 0.13 meV per atom in nine of ten, but about one magnetic run in fifty ended in another state."}, "notes": ["A learned potential took the relaxation's first steps, and DFT finished it. No distortion of lower symmetry was looked for, except any that an order of spins or orbitals brings, so the crystal may be unstable against one.", "The hull is built from a list of measured and predicted phases of these elements, in the same method. Most of those were relaxed by a learned potential and then loosely by DFT, which in a few left the potential's cell as it was.", "In our tests the cohesive energies of 22 transition metals missed by 0.4 eV per atom on average, and a compound carries its elements' errors in proportion.", "The states at the Fermi level are averaged over about 0.1 eV.", "A label such as Mn1 counts that element's sites, in the structure's order.", "The formation energy is relative to ω-Ti (lower in r²SCAN than its usual form), antiferromagnetic δ-Mn (lower in r²SCAN than its usual form) and fcc Rh.", "Our list of phases has no other structure of this formula, so none was compared.", "r²SCAN can give a metal moments that are too large, or that the real one lacks, and can choose the wrong order.", "r²SCAN's large moments on Mn made several metals' volumes over 5% too large in our tests."], "structure": {"cell": {"a": 4.293, "b": 12.898, "c": 6.09}, "sites": [["Ti", "2a", 0, 0, 0], ["Mn", "2d", 0, 0, 0.5], ["Mn", "4i", 0, 0.3308, 0], ["Mn", "4j", 0, 0.3341, 0.5], ["Rh", "4l", 0, 0.5, 0.2448], ["Rh", "8n", 0, 0.1653, 0.2482]], "relaxed_in": "r²SCAN", "before_relaxation": {"source": "a guess, made by putting other elements into another crystal's structure, and relaxing or resizing it with learned potentials", "space_group": "Cmmm", "cell": {"a": 4.304, "b": 12.894, "c": 6.109}, "sites": [["Ti", "2a", 0, 0, 0], ["Mn", "2d", 0, 0, 0.5], ["Mn", "4i", 0, 0.3306, 0], ["Mn", "4j", 0, 0.3338, 0.5], ["Rh", "4l", 0, 0.5, 0.246], ["Rh", "8n", 0, 0.1652, 0.2494]]}}, "values": {"formation_energy_eV_per_atom": -0.562, "energy_above_hull_meV_per_atom": 0, "cohesive_energy_eV_per_atom": 5.02, "band_gap_eV": 0.0, "states_at_fermi_level_per_eV_per_atom": 0.55, "unenhanced_sommerfeld_coefficient_mJ_per_K2_per_mol_of_atoms": 1.29, "density_g_per_cm3": 9.26, "volume_Å3_per_atom": 14.05, "magnetic_order": "ferromagnetic", "kind_of_order_is_decided_in_this_method": true, "net_moment_μB_per_formula_unit": 21.98, "dimensions_of_bonding": 3, "is_polar": false, "nearest_neighbours_Å": {"Ti–Rh": 2.61, "Mn–Rh": 2.62}, "neighbours": {"Ti": "8 Rh at 2.61 Å and 6 Mn (2 at 3.04 and 4 at 3.06 Å)", "Mn1": "8 Rh (4 at 2.63 and 4 at 2.65 Å), 4 Mn at 3.03 Å and 2 Ti at 3.04 Å", "Mn2": "8 Rh (2 at 2.62, 4 at 2.63 and 2 at 2.64 Å), 4 Mn (2 at 2.99 and 2 at 3.05 Å) and 2 Ti at 3.06 Å", "Mn3": "8 Rh (6 at 2.64 and 2 at 2.66 Å) and 6 Mn (2 at 3.03 and 4 at 3.05 Å)", "Rh1": "2 Ti at 2.61 Å, 6 Mn (4 at 2.64 and 2 at 2.65 Å) and 6 Rh (1 at 2.98, 4 at 3.03 and 1 at 3.11 Å)", "Rh2": "1 Ti at 2.61 Å, 7 Mn at 2.62 to 2.66 Å and 6 Rh at 3.02 to 3.07 Å"}, "lowest_mixture_of_other_formulas": [{"formula": "MnRh", "space_group": "Pm-3m", "share_of_atoms": 0.5, "formation_energy_eV_per_atom": -0.42, "structure_is_from": "the Materials Project"}, {"formula": "TiMn2Rh3", "space_group": "Cmmm", "share_of_atoms": 0.5, "formation_energy_eV_per_atom": -0.679, "structure_is_by_analogy": true}], "energy_above_that_mixture_meV_per_atom": -12}, "notes_on_the_results": {"notes": ["The relaxed crystal is itself among the listed phases, one built by analogy with a form of TiRh₆Zn₅."]}, "run_times": {"relaxation_and_ground_state": ["The learned potential PET-OMat, first guess at the structure, which DFT may not use (12 atoms): 7 s on 4 vCPUs (AMD EPYC).", "r²SCAN single point, 8 runs (12 atoms, spin-polarised): from 14 s (72 k-points) to 38 s (192 k-points, light settings) on 4 vCPUs (AMD EPYC), summing to 3.4 min.", "r²SCAN single point, 23 runs (spin-polarised): from 12 s (24 atoms, 96 k-points, light settings) to 62 s (24 atoms, 300 k-points) on 16 vCPUs, summing to 8.5 min.", "r²SCAN relaxation, 3 runs (spin-polarised): from 16 s (12 atoms, 216 k-points, 5 steps) to 96 s (48 atoms, 60 k-points, 7 steps) on 16 vCPUs (AMD EPYC), summing to 2.8 min.", "r²SCAN single point with band energies (12 atoms, 540 k-points, bands at 238 k-points, spin-polarised): 32 s on 16 vCPUs (AMD EPYC).", "Together these used 3.4 vCPU-hours."]}}